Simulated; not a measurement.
{"formula": "AgAuSe4", "space_group": "P2_1/m", "property": "relaxed structure and formation energy", "method": {"name": "r²SCAN+rVV10", "program": "dft", "known_error": "On compounds with a large volume per atom in our tests, it missed measured formation enthalpies by 0.06 eV per atom and volumes by 1.7% on average. Its competing phases and elements may have used any of our builds. Put on one zero, their energies agreed within 0.13 meV per atom in nine of ten, but about one magnetic run in fifty ended in another state."}, "notes": ["A learned potential took the relaxation's first steps, and DFT finished it. No distortion of lower symmetry was looked for, except any that an order of spins or orbitals brings, so the crystal may be unstable against one.", "The values with spin–orbit coupling rest on a further run, with no atom moved. All the others leave it out.", "The hull is built from a list of measured and predicted phases of these elements, in the same method. Most of those were relaxed by a learned potential and then loosely by DFT, which in a few left the potential's cell as it was.", "In our tests the cohesive energies of 22 transition metals missed by 0.4 eV per atom on average, and a compound carries its elements' errors in proportion.", "A label such as Se1 counts that element's sites, in the structure's order.", "The formation energy is relative to fcc Ag, fcc Au and trigonal Se.", "Its two gaps alone don't show whether spin–orbit coupling has inverted the bands.", "r²SCAN+rVV10 puts Cu's and Ag's filled d levels too high, so such a compound's gap is typically 0.6 to 1.1 eV too narrow, and can close."], "caution": "Some of these results are doubtful; see the notes after them.", "structure": {"cell": {"a": 4.312, "b": 7.682, "c": 8.458, "beta": 93.61}, "sites": [["Ag", "2e", 0.4818, 0.25, 0.6525], ["Au", "2a", 0, 0, 0], ["Se", "2e", 0.3473, 0.25, 0.9485], ["Se", "2e", 0.403, 0.25, 0.3466], ["Se", "4f", 0.0609, 0.007, 0.2954]], "relaxed_in": "r²SCAN+rVV10", "before_relaxation": {"source": "a calculated one, made by putting other elements into a structure from the Materials Project or the Crystallography Open Database and relaxing it with the learned potential PET-OMat", "space_group": "P2_1/m", "cell": {"a": 4.59, "b": 7.748, "c": 8.529, "beta": 93.93}, "sites": [["Ag", "2e", 0.4781, 0.25, 0.6569], ["Au", "2a", 0, 0, 0], ["Se", "2e", 0.3278, 0.25, 0.9466], ["Se", "2e", 0.4068, 0.25, 0.3487], ["Se", "4f", 0.0831, 0.0055, 0.2944]]}}, "values": {"formation_energy_eV_per_atom": -0.094, "energy_above_hull_meV_per_atom": 0, "cohesive_energy_eV_per_atom": 3.06, "band_gap_eV": 0.0, "states_at_fermi_level_per_eV_per_atom": 0.01, "unenhanced_sommerfeld_coefficient_mJ_per_K2_per_mol_of_atoms": 0.02, "density_g_per_cm3": 7.37, "volume_Å3_per_atom": 23.3, "magnetic_order": "none", "formation_energy_with_spin_orbit_eV_per_atom": -0.096, "band_gap_with_spin_orbit_eV": 0.05, "dimensions_of_bonding": 3, "is_polar": false, "nearest_neighbours_Å": {"Se–Se": 2.4, "Au–Se": 2.49, "Ag–Se": 2.59}, "neighbours": {"Ag": "6 Se at 2.59 to 3.11 Å [AgSe₆ octahedron, uneven bonds, angles 69 to 102°]", "Au": "6 Se (2 at 2.49, 2 at 2.50 and 2 at 3.41 Å) [AuSe₄ square, angles 82 to 98°; 2 more Se at 3.83 Å]", "Se1": "4 Au (2 at 2.49 and 2 at 3.41 Å) and 1 Ag at 2.61 Å", "Se2": "2 Se at 2.40 Å and 1 Ag at 2.59 Å", "Se3": "1 Se at 2.40 Å, 1 Au at 2.50 Å (Se–Se–Au 103°) and 2 Ag at 2.81 and 3.11 Å"}, "shortest_distances_of_other_pairs_Å": {"Au–Au": 3.84}, "lowest_mixture_of_other_formulas": [{"formula": "AgAuSe2", "space_group": "C2/m", "share_of_atoms": 0.667, "formation_energy_eV_per_atom": -0.112, "structure_is_from": "Alexandria"}, {"formula": "Se", "share_of_atoms": 0.333}], "energy_above_that_mixture_meV_per_atom": -19}, "notes_on_the_results": {"notes": ["The states at the Fermi level are averaged over about 0.1 eV. The mesh of k-points doesn't resolve so few, so they and the Sommerfeld coefficient are only rough.", "Through its 6 Se, Ag shares edges with 2 Ag and 4 Au. Through its 6 Se, Au shares edges with 4 Ag and 4 Au, and corners with 4 Au (Au–Se–Au 156°).", "Another structure of this formula, one built by analogy with a form of AgAuTe₄, in space group P2/c, lies 3 meV per atom above the crystal, which counts as a tie, and has nearly the same volume.", "The relaxed crystal is itself among the listed phases, one built by analogy with a form of CuAuSe₄.", "No lower state came from starting with parallel spins.", "Any gap is under 0.05 eV, as the valence and conduction bands touch or nearly do. They are at most 0.03 eV apart."]}, "run_times": {"relaxation_and_ground_state": ["The learned potential PET-MAD, first guess at the structure, which DFT may not use (12 atoms): 16 s on 4 vCPUs (AMD EPYC).", "r²SCAN+rVV10 single point, 6 runs (12 atoms): from 12 s (45 k-points, spin-polarised) to 40 s (108 k-points, spin-polarised, light settings) on 4 vCPUs, summing to 2.6 min.", "r²SCAN+rVV10 relaxation (12 atoms, 72 k-points, 8 steps): 26 s on 4 vCPUs (AMD EPYC 9R45).", "r²SCAN+rVV10 single point with band energies (12 atoms, 168 k-points, bands at 233 k-points): 57 s on 16 vCPUs (Intel Xeon).", "r²SCAN+rVV10 single point with band energies, 2 runs (12 atoms, 168 k-points, bands at 10 k-points): 18 to 46 s each on 4 vCPUs (Intel Xeon).", "r²SCAN+rVV10 single point with density of states (12 atoms, 72 k-points, 576-point k-mesh for the density of states): 56 s on 4 vCPUs (Intel Xeon 6975P-C).", "r²SCAN+rVV10+SOC single point with density of states (12 atoms, 72 k-points, 576-point k-mesh for the density of states): 4.3 min on 16 vCPUs (AMD EPYC).", "r²SCAN+rVV10+SOC single point with band energies (12 atoms, 72 k-points, bands at 14 k-points): 46 s on 4 vCPUs (Intel Xeon 6975P-C).", "r²SCAN+rVV10+SOC single point with band energies (12 atoms, 72 k-points, with a search for the band edges over many further k-points): 4 s on one H100 GPU.", "Together these used 1.8 vCPU-hours and 4 s of an H100."]}}